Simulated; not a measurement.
{"material": "amorphous Si₈₈Ge₇B₅ oxide", "family": "silicate glasses and oxynitrides", "design": {"base": "Si", "second": "B", "second_percent": 5, "third": "Ge", "third_percent": 7, "fourth": null, "fourth_percent": 0, "nitrogen": 0}, "nominal_atomic_percent": {"B": 1.68, "Ge": 2.35, "O": 66.39, "Si": 29.58}, "method": "One cell of this glass, which learned potentials quenched from the melt and DFT then relaxed. One cell's values scatter about the glass's. Springs kept the hot anions from pairing. So fast a quench leaves more disorder than a real glass has, and the composition may really crystallise or unmix. VASP then calculated the cells in r²SCAN+rVV10 at one k-point, without spin. A cell counts as relaxed if no force is over 0.15 eV/Å. A learned potential proposes how the ions follow a strain or a field, and directions in which it slides are pinned. That can leave one cell's modulus a fifth too high. The moduli are Voigt's averages, an upper bound. Neighbours are counted within 1.32 times the cation's usual distance to its three nearest anions, and their means are over the cations. The mean bond length averages each kind of bond's median. The formation energy is from the elements' crystals and molecules, whose runs had their own cutoff and k-meshes, with no correction. The electrons' responses are plain r²SCAN's. The spectrum is of independent electrons on a finer mesh, with the empty bands raised by HSE06's shift. Tauc's line is fitted where α is 30,000 to 200,000 per cm, and no gap is given where it ends well below the cells' lowest transitions. The index is at 633 nm, from ε∞ in a finite field, with that spectrum's dispersion.", "check_against_measurements": {"summary": "Against measurements on dense films and bulk glasses of oxides and oxynitrides, this method's mean error, and its root-mean-square error in a change, were: density 1% low and 5% (45 cases); Young's modulus 18% low and 21% (29 cases); index 1% high and 3% (34 cases); dielectric constant κ 3% low and 37% (76 cases); Tauc gap 13% low and 23% (31 cases, and 1 with no value). Over amorphous materials of all sorts, they were 1% high and 2% for 50 bond lengths, and 1% high and 13% for 53 coordination numbers. No formation energy or thermal conductivity was compared.", "properties": {"density": {"bar": "met", "least_change_taken_as_resolved": "12%"}, "Young's modulus": {"bar": "missed, with an error in a change of 21% (23% among films), against a bar of 11% and 64% for predicting no change", "least_change_taken_as_resolved": "26%"}, "refractive index": {"bar": "missed, with an error in a change of 4.1% among films, against a bar of 3.5% and 19% for predicting no change", "least_change_taken_as_resolved": "7%"}, "dielectric constant κ": {"bar": "missed, with an error in a change of 37% (45% among films), against a bar of 15% and 90% for predicting no change", "least_change_taken_as_resolved": "57%"}, "Tauc gap": {"bar": "missed, with an error in a change of 23%, against a bar of 9% and 39% for predicting no change", "least_change_taken_as_resolved": "26%"}, "mean bond length": {"bar": "missed, with an error in a change of 2.7% among films, against a bar of 2% and 22% for predicting no change", "least_change_taken_as_resolved": "4%"}, "mean coordination number": {"bar": "missed, with an error in a change of 13% (15% among films), against a bar of 10% and 69% for predicting no change", "least_change_taken_as_resolved": "17%"}}}, "atoms_in_the_cell": {"B": 2, "Ge": 2, "O": 67, "Si": 30}, "density_g_per_cm3": 2.382, "youngs_modulus_gpa": 74.682, "mean_coordination": 3.941, "mean_bond_length_angstrom": 1.622, "formation_energy_ev_per_atom": -2.833, "static_dielectric_constant": 4.289, "refractive_index": 1.492, "tauc_gap_ev": 6.213, "bulk_modulus_gpa": 45.487, "shear_modulus_gpa": 30.449, "electronic_dielectric_constant": 2.203, "hse06_gap_between_levels_at_gamma_ev": 4.946, "failures": [], "structure_from_the_learned_potential": {"cubic_cell_side_angstrom": 11.319, "positions_angstrom": {"B": [[3.737, 5.936, 7.115], [8.582, 1.908, 10.264]], "Ge": [[9.94, 2.236, 4.479], [8.175, 4.115, 1.594]], "O": [[3.486, 4.769, 1.896], [10.021, 0.609, 5.128], [3.331, 8.579, 5.007], [10.576, 0.194, 1.841], [9.915, 8.2, 9.11], [9.501, 6.175, 6.321], [9.875, 4.255, 1.227], [9.867, 8.216, 2.443], [0.914, 10.994, 3.774], [0.537, 2.09, 4.781], [1.446, 1.77, 2.368], [2.74, 0.955, 7.663], [9.424, 2.218, 2.835], [2.497, 6.649, 0.341], [7.162, 10.115, 8.274], [1.928, 11.114, 9.632], [0.644, 8.501, 0.822], [7.438, 7.405, 2.516], [4.978, 0.1, 8.825], [7.459, 2.529, 1.37], [9.31, 5.96, 3.78], [4.089, 4.772, 7.015], [0.921, 11.222, 6.509], [0.172, 6.265, 2.042], [8.442, 5.905, 9.493], [5.069, 4.481, 4.067], [6.356, 0.082, 4.494], [10.241, 8.652, 6.608], [6.354, 1.069, 10.924], [2.97, 6.123, 4.084], [5.113, 1.409, 6.594], [7.69, 0.774, 6.671], [9.6, 3.696, 5.301], [5.046, 3.083, 0.34], [2.746, 3.453, 4.052], [2.965, 9.148, 11.187], [7.712, 7.824, 7.249], [7.875, 8.2, 10.746], [8.397, 3.281, 10.168], [5.55, 1.022, 2.167], [7.334, 5.059, 5.47], [3.923, 0.258, 11.232], [3.445, 4.577, 10.49], [6.778, 2.564, 4.919], [5.619, 7.72, 0.675], [5.931, 9.934, 10.828], [5.352, 8.818, 6.708], [3.342, 7.173, 7.223], [8.0, 0.061, 2.278], [9.663, 10.704, 8.034], [3.022, 9.781, 7.386], [4.422, 2.591, 8.998], [1.669, 10.962, 1.054], [9.999, 6.919, 0.06], [1.203, 4.347, 0.648], [6.038, 9.702, 2.492], [6.071, 4.509, 9.647], [5.847, 7.963, 9.154], [7.433, 5.158, 0.436], [2.659, 8.273, 2.448], [0.326, 3.992, 3.147], [8.275, 1.164, 9.171], [4.987, 7.444, 3.244], [9.184, 1.34, 0.066], [8.509, 8.191, 4.785], [7.47, 4.381, 3.123], [0.716, 9.597, 8.303]], "Si": [[4.748, 3.674, 10.139], [0.024, 4.704, 1.714], [6.565, 4.084, 4.419], [0.355, 0.357, 5.14], [10.797, 7.528, 1.313], [6.017, 1.946, 0.913], [6.493, 11.2, 2.885], [2.553, 10.725, 11.034], [6.441, 1.178, 5.711], [8.785, 7.463, 3.378], [6.023, 8.103, 2.211], [9.057, 7.296, 10.124], [8.986, 7.725, 6.274], [7.591, 4.699, 10.187], [4.255, 1.312, 7.992], [10.508, 9.314, 8.07], [9.175, 1.002, 1.67], [3.449, 7.637, 3.703], [1.376, 2.847, 3.543], [1.858, 10.816, 7.941], [3.744, 8.644, 6.579], [2.231, 8.135, 0.88], [8.191, 0.03, 8.036], [6.496, 8.704, 7.839], [0.812, 0.267, 2.227], [2.678, 5.065, 0.507], [5.278, 11.306, 10.391], [8.936, 5.189, 5.185], [6.28, 8.395, 10.666], [3.593, 4.736, 3.511]]}}, "structure_relaxed_by_dft": {"cubic_cell_side_angstrom": 11.321, "positions_angstrom": {"B": [[3.746, 5.918, 7.096], [8.578, 1.914, 10.266]], "Ge": [[9.933, 2.233, 4.484], [8.174, 4.119, 1.598]], "O": [[3.494, 4.766, 1.898], [10.016, 0.596, 5.124], [3.344, 8.583, 5.005], [10.578, 0.201, 1.833], [9.911, 8.216, 9.122], [9.506, 6.183, 6.322], [9.875, 4.254, 1.227], [9.881, 8.229, 2.46], [0.908, 10.983, 3.77], [0.532, 2.076, 4.782], [1.446, 1.767, 2.376], [2.744, 0.952, 7.658], [9.416, 2.217, 2.836], [2.505, 6.652, 0.351], [7.167, 10.121, 8.283], [1.936, 11.115, 9.629], [0.649, 8.503, 0.823], [7.448, 7.412, 2.506], [4.985, 0.111, 8.824], [7.452, 2.535, 1.372], [9.311, 5.962, 3.78], [4.079, 4.748, 6.984], [0.931, 11.216, 6.503], [0.171, 6.266, 2.049], [8.445, 5.915, 9.501], [5.071, 4.478, 4.068], [6.356, 0.075, 4.495], [10.237, 8.664, 6.617], [6.363, 1.063, 10.932], [2.965, 6.124, 4.084], [5.117, 1.41, 6.588], [7.693, 0.774, 6.668], [9.609, 3.699, 5.303], [5.044, 3.075, 0.329], [2.746, 3.451, 4.057], [2.975, 9.154, 11.19], [7.715, 7.826, 7.26], [7.868, 8.207, 10.75], [8.393, 3.288, 10.174], [5.546, 1.018, 2.168], [7.335, 5.058, 5.483], [3.926, 0.264, 11.232], [3.447, 4.581, 10.493], [6.789, 2.562, 4.915], [5.61, 7.715, 0.674], [5.926, 9.935, 10.829], [5.363, 8.835, 6.707], [3.384, 7.162, 7.212], [7.996, 0.053, 2.273], [9.668, 10.719, 8.04], [3.023, 9.767, 7.39], [4.419, 2.6, 8.989], [1.67, 10.967, 1.05], [9.994, 6.932, 0.074], [1.206, 4.347, 0.655], [6.029, 9.697, 2.489], [6.07, 4.518, 9.647], [5.844, 7.967, 9.155], [7.425, 5.162, 0.438], [2.668, 8.284, 2.449], [0.32, 3.988, 3.152], [8.263, 1.172, 9.171], [4.991, 7.431, 3.246], [9.174, 1.344, 0.068], [8.501, 8.192, 4.79], [7.474, 4.387, 3.131], [0.714, 9.605, 8.308]], "Si": [[4.749, 3.679, 10.136], [0.022, 4.704, 1.718], [6.568, 4.086, 4.425], [0.346, 0.343, 5.139], [10.801, 7.535, 1.325], [6.015, 1.944, 0.916], [6.488, 11.194, 2.884], [2.557, 10.731, 11.036], [6.447, 1.177, 5.706], [8.788, 7.468, 3.381], [6.025, 8.097, 2.211], [9.057, 7.306, 10.135], [8.985, 7.73, 6.278], [7.591, 4.707, 10.191], [4.259, 1.319, 7.984], [10.506, 9.325, 8.078], [9.171, 0.999, 1.669], [3.454, 7.637, 3.701], [1.372, 2.845, 3.552], [1.863, 10.814, 7.937], [3.756, 8.644, 6.576], [2.237, 8.14, 0.882], [8.194, 0.038, 8.038], [6.502, 8.711, 7.843], [0.812, 0.263, 2.225], [2.681, 5.065, 0.512], [5.283, 11.311, 10.393], [8.94, 5.192, 5.189], [6.272, 8.396, 10.671], [3.594, 4.735, 3.516]]}}, "run_times": ["melt and quench on the learned potential PET-MAD-S 1.6 (with VASP's single points, to correct its pressure), 6 runs (99 to 101 atoms): 3,677 to 11,070 s each on 4 vCPUs (AMD EPYC, Intel Xeon).", "r²SCAN+rVV10 relaxation in VASP, 6 runs (99 to 101 atoms): 489 to 1,337 s each on 16 vCPUs (AMD EPYC, Intel Xeon).", "r²SCAN response to a field in VASP, 4 runs (101 atoms): 788 to 1,853 s each on 16 vCPUs (AMD EPYC, Intel Xeon).", "r²SCAN response to a field in VASP (again, by damped steps, as the Born charges had missed their sum rule), 2 runs (101 atoms): 1,474 to 2,873 s each on 16 vCPUs (AMD EPYC, Intel Xeon).", "r²SCAN+rVV10 force constants in VASP, 4 runs (101 atoms): 896 to 1,240 s each on 16 vCPUs (AMD EPYC, Intel Xeon).", "r²SCAN+rVV10 elastic constants in VASP, 6 runs (99 to 101 atoms): 1,725 to 2,949 s each on 16 vCPUs (AMD EPYC, Intel Xeon).", "HSE06 levels in VASP, 4 runs (101 atoms): 123 to 200 s each on 16 vCPUs (AMD EPYC).", "r²SCAN optical spectrum in VASP, 4 runs (101 atoms): 361 to 1,042 s each on 16 vCPUs (AMD EPYC, Intel Xeon)."]}